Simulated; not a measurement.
{"formula": "UNpFeIr", "space_group": "F-43m", "property": "Mössbauer parameters", "of": {"nucleus": "193Ir"}, "method": {"name": "r²SCAN", "program": "dft", "known_error": "In our tests its isomer shifts missed 7 measured ones by 0.12 mm/s on average, of a range of 2.5, but none was in an alloy."}, "notes": ["The parameters are for atoms at rest. They are calculated with harder PAW data than usual. Velocities are for the γ ray of 73 keV.", "The hyperfine field rests on the calculated magnetic order, leaves out its orbital and dipolar parts, which can be as large, and isn't given as a value. It has hardly been tested at this nucleus, and may be several times off.", "The isomer shift is against Ir metal, from the density at the nucleus by a straight line that is fitted to the measured shifts of 7 sites. So few sites make the known error itself unsure, and five of them are complex ions, which we calculated in salts of our own choice.", "The values leave out spin–orbit coupling.", "The remaining notes are on the crystal's structure and ground state.", "r²SCAN puts the magnetic metals Cr, Fe and Co too low in energy beside many of their compounds, so one that has been made can seem unstable, most of all where that element is among its competing phases.", "A partly filled 5f shell has several states in r²SCAN, and a calculation can end in one that is up to 0.1 eV per atom above the lowest, with another gap and another ranking of the magnetic orders. In our tests, r²SCAN's volumes for metals with moments on uranium, plutonium or americium ran from 6% too small to 15% too large.", "The ground state's moments on uranium and neptunium are the spins alone, without the orbital moments that spin–orbit coupling brings. The real moments on uranium and neptunium, and their order, may be quite different, and in many such metals they vanish.", "DFT can miss strong correlation in the 5f bands of uranium and neptunium, so the real states at the Fermi level may be quite different.", "r²SCAN can give a metal moments that are too large, or that the real one lacks, and can choose the wrong order."], "values": {"sites": {"Ir": {"isomer_shift_mm_per_s": 1.46, "quadrupole_splitting_mm_per_s": 0, "contact_hyperfine_field_T": null}}}, "structure": {"cell": {"a": 6.468}, "sites": [["U", "4a", 0, 0, 0], ["Np", "4c", 0.25, 0.25, 0.25], ["Fe", "4b", 0.5, 0.5, 0.5], ["Ir", "4d", 0.75, 0.75, 0.75]], "relaxed_in": "r²SCAN", "starting_structure": "a calculated one from the Alexandria database"}, "ground_state": {"method": "r²SCAN", "program": "dft", "energy_above_hull_meV_per_atom": 10, "magnetic_order": "ferrimagnetic"}, "notes_on_the_results": {"notes": ["At Ir the calculation gives a contact hyperfine field of −75.7 T, counted as positive along the crystal's net spin moment.", "By Löwdin's projections, Ir's d orbitals hold 7.73 electrons. These counts move charge from anions to cations, so they compare only between sites with like neighbours, and to about 0.03 electron.", "The remaining notes are on the crystal's structure and ground state.", "Spin–orbit coupling takes the ground state's density of states at the Fermi level from 0.49 to 0.60 per eV per atom."]}, "run_times": {"this_property": ["r²SCAN single point with electric field gradients (4 atoms, 25×25×25 k-mesh, spin-polarised, 800 eV cutoff): 4.8 min on 16 vCPUs (Intel Xeon).", "r²SCAN single point with electric field gradients (4 atoms, 18×18×18 k-mesh, spin-polarised, 800 eV cutoff): 4.9 min on 4 vCPUs (Intel Xeon).", "r²SCAN single point (4 atoms, 15×15×15 k-mesh, spin-polarised): 80 s on 4 vCPUs (Intel Xeon).", "Together these used 1.7 vCPU-hours."]}}